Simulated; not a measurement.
{"formula": "Y2RuGa2", "space_group": "C2/m", "property": "electric field gradients and quadrupole couplings", "method": {"name": "r²SCAN", "program": "dft", "known_error": "In our tests on 74 crystals, 83 quadrupole couplings of various elements lay typically 10% from the measured ones, and within 25% four times in five, though small ones can be far off."}, "notes": ["The gradients are for atoms at rest. Vzz is the tensor's principal value of largest size. A coupling is the size of eQVzz/h, for the isotope's tabulated quadrupole moment Q (Stone, IAEA, INDC(NDS)-0833, 2021). A site's number counts its element's sites in the structure's order."], "caution": "Some of these results are doubtful; see the notes after them.", "structure": {"cell": {"a": 10.412, "b": 4.348, "c": 10.53, "beta": 117.96}, "sites": [["Y", "4i", 0.0069, 0, 0.33], ["Y", "4i", 0.1905, 0, 0.1125], ["Ru", "4i", 0.2782, 0, 0.6316], ["Ga", "4i", 0.3507, 0, 0.4331], ["Ga", "4i", 0.4912, 0, 0.1184]], "relaxed_in": "r²SCAN", "starting_structure": "a calculated one from the Alexandria database"}, "values": {"sites": {"Y1": {"Vzz_1e21_V_per_m2": -2.67, "asymmetry": 0.55}, "Y2": {"Vzz_1e21_V_per_m2": -3.42, "asymmetry": 0.21}, "Ru": {"Vzz_1e21_V_per_m2": -4.5, "asymmetry": 0.91, "isotope": "101Ru", "quadrupole_coupling_size_MHz": 50.0, "highest_NQR_line_MHz": 13.4}, "Ga1": {"Vzz_1e21_V_per_m2": -5.06, "asymmetry": 0.79, "Vzz_axis": "along b", "isotope": "69Ga", "quadrupole_coupling_size_MHz": 20.9, "highest_NQR_line_MHz": 11.5}, "Ga2": {"Vzz_1e21_V_per_m2": 2.41, "asymmetry": 0.63, "Vzz_axis": "at 32° to its shortest bond (to Ga)", "isotope": "69Ga", "quadrupole_coupling_size_MHz": 9.97, "highest_NQR_line_MHz": 5.3}}}, "ground_state": {"method": "r²SCAN", "program": "dft", "energy_above_hull_meV_per_atom": 12, "magnetic_order": "none"}, "notes_on_the_results": {"notes": ["By Löwdin's projections, Ga1's p orbital along the axis of Vzz holds 0.80 electrons, and the two across it 0.77 each on average; Ga2's p orbital along the axis of Vzz holds 0.84 electrons, and the two across it 0.89 each on average. These counts move charge from anions to cations, so they compare only between sites with like neighbours, and to about 0.03 electron. In our tests an imbalance of under 0.2 electron followed the gradient poorly.", "At Y1, Y2 and Ru, a coarser mesh of k-points may change the gradient by up to a quarter, or by 0.04 × 10²¹ V/m² where it is small.", "Where the asymmetry is near 1, Vzz's sign and axis say little."]}, "run_times": {"this_property": ["r²SCAN single point with electric field gradients, 2 runs (10 atoms): 23 s (960 k-points) and 50 s (2,304 k-points) on 16 vCPUs (AMD EPYC).", "r²SCAN single point (10 atoms, 480 k-points): 17 s on 16 vCPUs (AMD EPYC).", "Together these used 24 vCPU-minutes."]}}